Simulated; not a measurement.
{"formula": "C20H12CuN2O4", "space_group": "C2/c", "property": "orbital make-up of the electronic states", "method": {"name": "r²SCAN+rVV10, with Löwdin's projections of the states", "program": "our DFT code", "known_error": "In our tests on 61 crystals, our DFT code and VASP agreed within 0.05 eV on a centre and 1 point on a share nine times in ten, but another choice of orbitals often changes a share by 10 to 60% of itself, and typically moves a centre by 0.1 eV, or by 0.3 for an early metal's d and 0.7 for a metal's p."}, "notes": ["Our DFT code projects the states on free atoms' orbitals, made orthogonal by Löwdin's method, and our own script averages over energy, so counts and shares are approximate.", "A shell's centre is the mean energy of the middle 80% of its filled states, over all its element's atoms, and its marks are the means around their 10% and 90% points. Its count includes its share of the bonds, so a formally empty shell has one too.", "What a shell has below the lowest energy that is counted, as in the 2s bands of N, O and F, is left out, so its count can be short.", "Energies are from the valence-band top, and states are counted down to −12 eV. A shell may have gaps between its marks, so its centre is a mean and needn't be a level. Weight in a distant band can pull a mark far out, and the centre too.", "The shares of the highest filled and the lowest empty state are means over any states that are degenerate with them. Those within 0.3 eV can differ, since a flatter band nearby can outweigh that state.", "The rest of the states lies in shells that aren't named, such as most elements' outer s, or in no orbital, as between the atoms. Most metals' empty p shells aren't projected on, so their neighbours' counts and shares take in part of that weight.", "The remaining notes are on the crystal's structure and ground state.", "r²SCAN binds monovalent Cu in oxides too weakly against divalent Cu and the metal, by about 0.1 eV for each Cu atom in our test against measurement. So it makes Cu₂O unstable against CuO and Cu, though the real one is stable.", "Without a U, the gap in r²SCAN+rVV10 of a compound with moments on an open d shell can be several times too narrow.", "r²SCAN+rVV10 can choose the wrong magnetic order, or give one to a crystal that really has none."], "caution": "The crystal's structure or ground state is in some doubt; see the notes after the results.", "values": {"filled_shells": {"N 2p": {"electrons_per_atom": 3.4, "centre_eV": -5.37, "lower_mark_eV": -9.6, "upper_mark_eV": -2.1}, "H 1s": {"electrons_per_atom": 0.7, "centre_eV": -6.26, "lower_mark_eV": -9.9, "upper_mark_eV": -3.6}, "Cu 3d": {"electrons_per_atom": 9.3, "centre_eV": -2.24, "lower_mark_eV": -4.6, "upper_mark_eV": -1.0}, "C 2p": {"electrons_per_atom": 2.6, "centre_eV": -5.39, "lower_mark_eV": -9.8, "upper_mark_eV": -1.7}, "O 2p": {"electrons_per_atom": 4.7, "centre_eV": -3.38, "lower_mark_eV": -7.1, "upper_mark_eV": -0.8}}, "shares_within_0.3_eV_of_the_valence_band_top_percent": {"O 2p": 36, "Cu 3d": 32, "N 2p": 16, "C 2p": 8, "H 1s": 1, "the rest": 8}, "shares_within_0.3_eV_of_the_conduction_band_bottom_percent": {"C 2p": 39, "Cu 3d": 27, "N 2p": 17, "O 2p": 10, "H 1s": 1, "the rest": 6}, "shares_of_the_highest_filled_state_percent": {"O 2p": 37, "Cu 3d": 31, "N 2p": 16, "C 2p": 8, "H 1s": 1, "the rest": 7}, "shares_of_the_lowest_empty_state_percent": {"Cu 3d": 56, "O 2p": 20, "N 2p": 11, "C 2p": 5, "H 1s": 1, "the rest": 8}, "other_spins_edge_below_the_valence_band_top_eV": 0.45, "other_spins_edge_above_the_conduction_band_bottom_eV": 0.13, "top_and_bottom_have_opposite_spins": true}, "structure": {"cell": {"a": 15.096, "b": 9.974, "c": 10.18, "beta": 90.99}, "sites": [["N", "8f", 0.0538, 0.2002, 0.3535], ["H", "8f", 0.0526, 0.3398, 0.8429], ["H", "8f", 0.1229, 0.0975, 0.4982], ["H", "8f", 0.1106, 0.1535, 0.0814], ["H", "8f", 0.1485, 0.5267, 0.5068], ["H", "8f", 0.1875, 0.3014, 0.5991], ["H", "8f", 0.2117, 0.2814, 0.2336], ["Cu", "4e", 0, 0.0486, 0.25], ["C", "8f", 0.03, 0.3215, 0.3047], ["C", "8f", 0.0297, 0.4339, 0.8011], ["C", "8f", 0.0612, 0.4435, 0.3572], ["C", "8f", 0.108, 0.1953, 0.4573], ["C", "8f", 0.1214, 0.4355, 0.4641], ["C", "8f", 0.1337, 0.1018, 0.8245], ["C", "8f", 0.1436, 0.3117, 0.5144], ["C", "8f", 0.1713, 0.1975, 0.0467], ["C", "8f", 0.1932, 0.1803, 0.9151], ["C", "8f", 0.2278, 0.2668, 0.1312], ["O", "8f", 0.0544, 0.9171, 0.3652], ["O", "8f", 0.1621, 0.0571, 0.7197]], "relaxed_in": "r²SCAN+rVV10", "starting_structure": "a measured one from the Crystallography Open Database"}, "ground_state": {"method": "r²SCAN+rVV10", "program": "our DFT code", "energy_above_hull_meV_per_atom": 211, "magnetic_order": "ferromagnetic", "kind_of_order_is_decided_in_this_method": false}, "notes_on_the_results": {"notes": ["The remaining notes are on the crystal's structure and ground state.", "Its volume ends 6% smaller than in the measured structure from which it began. The calculation leaves out thermal and zero-point expansion.", "The magnetic order is undecided, since the lowest states are too close to rank with confidence."]}, "run_times": {"this_property": ["Our DFT code, r²SCAN+rVV10 single point with density of states (78 atoms, 3×3×3 k-mesh, 294-point k-mesh for the density of states, spin-polarised): 10 min on 16 vCPUs (Intel Xeon)."]}}